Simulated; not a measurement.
{"material": "amorphous Zr₀.₉Al₀.₁O₁.₉₅ on monolayer WSe₂", "family": "amorphous insulators on monolayer channels", "design": {"channel": "WSe2", "host": "Zr", "guest": "Al", "share": 0.1, "nitrogen": 0}, "what": "one periodic stack of amorphous Zr₀.₉Al₀.₁O₁.₉₅ and monolayer WSe₂, with two interfaces", "formula": "Al4W12Zr36H8O82Se24", "method": "A stack is periodic, with one perfect trigonal prismatic sheet of 12 formula units between the two faces of a film of the insulator. The film was melted and quenched alone by the learned potential PET-MAD, with every mass set to 25 u, and four hydrogens on each face, which extra anions balance (two H₂O in an oxide). Restraints kept it within 21 Å, the anions apart, and each hydrogen on an anion near its face. That potential, with D3's dispersion, laid the sheet on the film and set the stack's height. Then r²SCAN+rVV10 relaxed its atoms for up to about eight steps at Γ, and r²SCAN at one other k-point lined up the sheet and the film's middle by the potentials at their atoms. The insulator's edges are medians over 6 cells of the glass alone, which PET-MAD quenched and r²SCAN relaxed. They are from PBE0 with 1/ε∞ of exact exchange, in one snapshot of PET-MAD's zero-point and 300 K vibrations. The sheet is cut from the 2H crystal, as r²SCAN+rVV10 relaxes that. Its edges are the free sheet's in HSE06, each moved as spin–orbit coupling moves r²SCAN's. The code is our DFT code, but for the crystal, the spin–orbit shifts and the glass's ε∞, which are VASP's.", "check_against_measurements": {"summary": "This method failed its check, against 20 barriers for holes by photoemission on MoS₂ and WS₂ of one or more layers. A change of insulator was 1.31 eV off (root mean square), where 0.5 was allowed and predicting no change gives 1.28. The values were 1.0 eV off, and the worst, one each of TiO₂ and ZnO, 2.5 eV. Three changes of channel on silica were 0.95 eV off, against 0.57. Six conduction edges by internal photoemission were from 0.4 eV too low to 1.4 eV too high. These figures are from before hydrogen was tethered to the anions in the melt. The channel's gap, which the barrier for electrons subtracts, is unchecked, as are the density, the permittivity and the bonds.", "properties": {}}, "caveats": ["The barriers rest on the dipoles of the film's faces, which the potential and the assumed amount of hydrogen set, and the standard errors leave that out. The potential feels no long-range field, and nothing keeps a film unpolarised. So a stack's barriers are for the film's middle, between faces whose own can differ by 2 eV. An insulator that is grown on a sheet may meet it quite differently, and its screening of the sheet's gap isn't included.", "A stack has a gap if r²SCAN gives it over 0.3 eV at its one k-point. The others are averaged in, and the mean is unsound if they are the majority.", "By our own rule, a cell is partly crystallised if its cations' strongest Bragg peak is over half a perfect crystal's. Glassy ones have 0.15 to 0.4 of it, and some lie between.", "The hybrid's gaps of these glasses can miss those of real films by about 2 eV either way. Silica's is 9.9 eV against a measured 8.9 (Afanas'ev and Stesmans, 2000).", "The quick quench leaves defects in some films, such as molecules of water, or silicon with under four anions."], "this_stack": {"electron_barrier_ev": 1.308, "hole_barrier_ev": 2.574, "r2scan_gap_at_one_k_point_ev": 2.307}, "mean_of_all_stacks": {"electron_barrier_ev": 1.138, "hole_barrier_ev": 2.744, "percent_with_a_gap": 100.0}, "partly_crystallised": false, "strongest_bragg_peak_of_the_cations": 0.237, "closest_pair_across_without_hydrogen": {"atoms": "Se–O", "angstrom": 3.16}, "hydrogens_on_no_anion": 0, "oxygens_with_two_or_more_hydrogens": 0, "quench_ps": 14.7, "structure_from_learned_potential": {"lattice_angstrom": [[11.424, 0.0, 0.0], [-5.712, 9.894, 0.0], [0.0, 0.0, 26.089]], "sites_fractional": [["W", 0.1646, 0.6522, 0.0553], ["Se", 0.8318, 0.3195, 0.9917], ["Se", 0.8326, 0.3195, 0.1188], ["W", 0.3306, 0.9849, 0.0555], ["Se", 0.9987, 0.6521, 0.9912], ["Se", 0.9984, 0.653, 0.119], ["W", 0.1655, 0.1521, 0.0543], ["Se", 0.8317, 0.8185, 0.9906], ["Se", 0.8318, 0.8194, 0.1187], ["W", 0.3325, 0.4863, 0.055], ["Se", 0.9983, 0.1524, 0.9907], ["Se", 0.9983, 0.1509, 0.1171], ["W", 0.4994, 0.819, 0.0555], ["Se", 0.1655, 0.4861, 0.9913], ["Se", 0.1651, 0.4853, 0.1186], ["W", 0.4988, 0.3207, 0.0555], ["Se", 0.1656, 0.9849, 0.9911], ["Se", 0.1643, 0.9858, 0.1186], ["W", 0.6654, 0.6527, 0.055], ["Se", 0.3327, 0.3199, 0.9911], ["Se", 0.3308, 0.3187, 0.1186], ["W", 0.8309, 0.9846, 0.0545], ["Se", 0.4991, 0.653, 0.9913], ["Se", 0.499, 0.6523, 0.1191], ["W", 0.6657, 0.1527, 0.0555], ["Se", 0.3325, 0.8187, 0.9922], ["Se", 0.3317, 0.819, 0.1191], ["W", 0.832, 0.4864, 0.0552], ["Se", 0.497, 0.1526, 0.9928], ["Se", 0.4983, 0.1527, 0.1189], ["W", 0.998, 0.8187, 0.0548], ["Se", 0.6654, 0.4858, 0.9913], ["Se", 0.6656, 0.4867, 0.1191], ["W", 0.9987, 0.3194, 0.0547], ["Se", 0.6645, 0.986, 0.9915], ["Se", 0.6661, 0.9863, 0.1189], ["O", 0.3292, 0.335, 0.3891], ["O", 0.1352, 0.7544, 0.6812], ["O", 0.8457, 0.3432, 0.2899], ["Zr", 0.9111, 0.932, 0.4928], ["O", 0.8408, 0.8962, 0.8305], ["Zr", 0.9404, 0.2003, 0.5584], ["O", 0.2213, 0.9015, 0.7653], ["Zr", 0.4096, 0.3491, 0.6754], ["O", 0.9555, 0.3416, 0.7148], ["O", 0.0235, 0.2051, 0.795], ["O", 0.2019, 0.5766, 0.6083], ["Zr", 0.5818, 0.3334, 0.5772], ["O", 0.0068, 0.3945, 0.5314], ["O", 0.5583, 0.6858, 0.7986], ["O", 0.7206, 0.9773, 0.405], ["Zr", 0.3971, 0.563, 0.7542], ["Zr", 0.6046, 0.939, 0.7421], ["Al", 0.5736, 0.3576, 0.7672], ["Zr", 0.8747, 0.1767, 0.2818], ["Zr", 0.5384, 0.6572, 0.624], ["O", 0.1379, 0.3068, 0.5902], ["O", 0.917, 0.3314, 0.6196], ["Zr", 0.8231, 0.9142, 0.657], ["Zr", 0.2009, 0.7759, 0.6054], ["O", 0.0134, 0.6275, 0.5651], ["Zr", 0.7042, 0.4221, 0.465], ["Zr", 0.6928, 0.2778, 0.3503], ["O", 0.809, 0.2733, 0.4072], ["O", 0.5709, 0.4918, 0.6232], ["O", 0.7813, 0.456, 0.6186], ["O", 0.3676, 0.2516, 0.6068], ["Al", 0.9017, 0.4458, 0.5709], ["O", 0.1991, 0.5382, 0.7225], ["O", 0.6206, 0.1981, 0.6191], ["O", 0.7584, 0.0644, 0.7942], ["O", 0.0224, 0.054, 0.6559], ["O", 0.8943, 0.3683, 0.8256], ["O", 0.2802, 0.1411, 0.7079], ["O", 0.2354, 0.8612, 0.5342], ["O", 0.6615, 0.7399, 0.331], ["O", 0.3993, 0.5325, 0.6748], ["O", 0.7782, 0.9091, 0.7354], ["O", 0.2506, 0.5439, 0.3913], ["O", 0.7991, 0.0485, 0.6048], ["O", 0.7265, 0.4677, 0.3383], ["Zr", 0.6922, 0.1876, 0.8201], ["O", 0.5839, 0.3478, 0.6966], ["Zr", 0.1184, 0.9409, 0.7025], ["O", 0.6611, 0.1554, 0.8936], ["O", 0.413, 0.7621, 0.7442], ["O", 0.2805, 0.0646, 0.4474], ["O", 0.9702, 0.1818, 0.3422], ["Zr", 0.2061, 0.2182, 0.7701], ["O", 0.6688, 0.0927, 0.6934], ["O", 0.7602, 0.965, 0.2664], ["O", 0.8365, 0.0856, 0.494], ["O", 0.7531, 0.359, 0.5306], ["O", 0.9209, 0.7189, 0.8046], ["O", 0.6511, 0.6366, 0.7092], ["O", 0.0057, 0.8298, 0.4816], ["O", 0.4263, 0.3854, 0.7569], ["Zr", 0.589, 0.0073, 0.615], ["O", 0.4478, 0.6229, 0.5575], ["Zr", 0.0657, 0.6867, 0.4871], ["Zr", 0.7432, 0.6394, 0.3616], ["O", 0.4878, 0.1845, 0.324], ["Zr", 0.2211, 0.7278, 0.7419], ["O", 0.4382, 0.8177, 0.3459], ["O", 0.0292, 0.0696, 0.5466], ["O", 0.5152, 0.014, 0.7885], ["Zr", 0.6217, 0.9247, 0.4741], ["O", 0.9145, 0.799, 0.6876], ["Zr", 0.0934, 0.9134, 0.4015], ["Zr", 0.3283, 0.7309, 0.4091], ["O", 0.6586, 0.5772, 0.4316], ["Zr", 0.7732, 0.6052, 0.6614], ["O", 0.255, 0.1401, 0.8265], ["Zr", 0.8724, 0.5179, 0.7856], ["Zr", 0.7617, 0.3098, 0.6799], ["O", 0.3384, 0.4644, 0.4817], ["O", 0.0042, 0.2565, 0.2256], ["Zr", 0.357, 0.0445, 0.8182], ["Zr", 0.5423, 0.6025, 0.4872], ["O", 0.3926, 0.8774, 0.6266], ["Zr", 0.3693, 0.1925, 0.3863], ["O", 0.6925, 0.5192, 0.7953], ["Zr", 0.9149, 0.1756, 0.4156], ["O", 0.1766, 0.7858, 0.4207], ["O", 0.1975, 0.3078, 0.6943], ["O", 0.249, 0.4294, 0.7999], ["O", 0.5589, 0.9836, 0.538], ["O", 0.9339, 0.7713, 0.3648], ["O", 0.3225, 0.9468, 0.8826], ["Zr", 0.3859, 0.0118, 0.4951], ["Al", 0.2464, 0.4056, 0.4211], ["O", 0.9808, 0.011, 0.4261], ["O", 0.4923, 0.7301, 0.4477], ["Al", 0.8998, 0.0319, 0.7839], ["O", 0.0871, 0.2995, 0.4483], ["Zr", 0.2201, 0.4999, 0.5348], ["Zr", 0.6311, 0.8983, 0.3369], ["O", 0.0823, 0.6005, 0.792], ["O", 0.7208, 0.3185, 0.7592], ["O", 0.7069, 0.8053, 0.5016], ["O", 0.2125, 0.0394, 0.3502], ["O", 0.0418, 0.0158, 0.7571], ["O", 0.5727, 0.2789, 0.4152], ["O", 0.8964, 0.5514, 0.4545], ["Zr", 0.1156, 0.4081, 0.6589], ["Zr", 0.059, 0.3965, 0.7822], ["O", 0.1694, 0.9499, 0.6217], ["Zr", 0.7355, 0.7173, 0.7782], ["O", 0.7498, 0.7473, 0.6121], ["O", 0.6848, 0.1025, 0.3172], ["O", 0.6056, 0.8471, 0.6581], ["O", 0.6023, 0.4723, 0.5199], ["O", 0.4648, 0.9424, 0.4432], ["O", 0.8677, 0.5329, 0.7098], ["O", 0.5248, 0.2339, 0.817], ["O", 0.2209, 0.637, 0.4902], ["Zr", 0.1657, 0.1193, 0.6036], ["O", 0.4796, 0.1895, 0.5264], ["H", 0.064, 0.3106, 0.1988], ["H", 0.7947, 0.9069, 0.2566], ["H", 0.9062, 0.4376, 0.2843], ["H", 0.4451, 0.1059, 0.3026], ["H", 0.3605, 0.9044, 0.9031], ["H", 0.9076, 0.8899, 0.8508], ["H", 0.0119, 0.7946, 0.8034], ["H", 0.6104, 0.1776, 0.9172]]}, "structure_after_r2scan": {"lattice_angstrom": [[11.424, 0.0, 0.0], [-5.712, 9.894, 0.0], [0.0, 0.0, 26.089]], "sites_fractional": [["W", 0.1513, 0.6242, 0.0553], ["Se", 0.8188, 0.2913, 0.9916], ["Se", 0.8186, 0.2907, 0.1197], ["W", 0.3167, 0.9565, 0.0555], ["Se", 0.9844, 0.6238, 0.9912], ["Se", 0.9849, 0.6246, 0.1193], ["W", 0.1515, 0.1237, 0.0548], ["Se", 0.818, 0.7905, 0.9909], ["Se", 0.8179, 0.7911, 0.119], ["W", 0.3184, 0.4574, 0.0551], ["Se", 0.9847, 0.1241, 0.9908], ["Se", 0.9843, 0.1223, 0.1186], ["W", 0.4852, 0.7911, 0.0554], ["Se", 0.1512, 0.4573, 0.9912], ["Se", 0.1519, 0.4577, 0.1188], ["W", 0.4845, 0.292, 0.0558], ["Se", 0.1514, 0.9571, 0.9908], ["Se", 0.1508, 0.9575, 0.1193], ["W", 0.6515, 0.624, 0.0551], ["Se", 0.3185, 0.2911, 0.991], ["Se", 0.317, 0.2905, 0.1194], ["W", 0.8174, 0.9571, 0.0547], ["Se", 0.485, 0.6245, 0.9911], ["Se", 0.4851, 0.6241, 0.1192], ["W", 0.652, 0.1245, 0.0556], ["Se", 0.3182, 0.7906, 0.9916], ["Se", 0.318, 0.7906, 0.1194], ["W", 0.8181, 0.4574, 0.0556], ["Se", 0.4833, 0.1246, 0.9928], ["Se", 0.4843, 0.1241, 0.1194], ["W", 0.9849, 0.7911, 0.0551], ["Se", 0.6515, 0.457, 0.9913], ["Se", 0.6517, 0.4581, 0.1196], ["W", 0.9846, 0.2903, 0.0553], ["Se", 0.6508, 0.958, 0.991], ["Se", 0.652, 0.9576, 0.1194], ["O", 0.3329, 0.3425, 0.391], ["O", 0.1414, 0.7666, 0.6808], ["O", 0.8452, 0.3457, 0.2907], ["Zr", 0.9128, 0.9368, 0.4933], ["O", 0.8455, 0.9043, 0.8298], ["Zr", 0.9458, 0.2109, 0.5564], ["O", 0.225, 0.9118, 0.765], ["Zr", 0.4169, 0.3616, 0.6767], ["O", 0.9577, 0.3511, 0.7154], ["O", 0.026, 0.2129, 0.7949], ["O", 0.2063, 0.585, 0.6101], ["Zr", 0.5849, 0.3428, 0.5778], ["O", 0.0117, 0.405, 0.5315], ["O", 0.5621, 0.6978, 0.7962], ["O", 0.7216, 0.9815, 0.4045], ["Zr", 0.3956, 0.5712, 0.7549], ["Zr", 0.6088, 0.946, 0.7413], ["Al", 0.5771, 0.3669, 0.7678], ["Zr", 0.876, 0.1801, 0.2805], ["Zr", 0.5466, 0.6688, 0.6244], ["O", 0.1428, 0.3175, 0.5901], ["O", 0.9192, 0.3394, 0.6195], ["Zr", 0.8328, 0.9285, 0.6557], ["Zr", 0.2072, 0.7872, 0.6053], ["O", 0.0166, 0.6362, 0.566], ["Zr", 0.7068, 0.4272, 0.4647], ["Zr", 0.6941, 0.2785, 0.3512], ["O", 0.81, 0.2758, 0.4085], ["O", 0.5794, 0.5043, 0.624], ["O", 0.785, 0.4638, 0.6182], ["O", 0.3736, 0.2664, 0.6077], ["Al", 0.905, 0.4536, 0.5708], ["O", 0.202, 0.5473, 0.723], ["O", 0.6231, 0.2063, 0.6191], ["O", 0.7598, 0.0689, 0.7943], ["O", 0.0332, 0.0695, 0.654], ["O", 0.8967, 0.3756, 0.8263], ["O", 0.2876, 0.1546, 0.7087], ["O", 0.2394, 0.8698, 0.5337], ["O", 0.6655, 0.7447, 0.3317], ["O", 0.4114, 0.5473, 0.6767], ["O", 0.787, 0.9203, 0.7341], ["O", 0.25, 0.5474, 0.3934], ["O", 0.8052, 0.0591, 0.6033], ["O", 0.73, 0.4703, 0.3423], ["Zr", 0.6965, 0.1956, 0.8196], ["O", 0.5845, 0.351, 0.6975], ["Zr", 0.128, 0.9552, 0.7017], ["O", 0.6485, 0.1486, 0.8914], ["O", 0.4149, 0.7712, 0.7445], ["O", 0.2834, 0.0697, 0.4472], ["O", 0.9713, 0.1859, 0.3414], ["Zr", 0.2103, 0.2279, 0.7708], ["O", 0.6761, 0.1028, 0.6929], ["O", 0.7611, 0.9681, 0.2661], ["O", 0.8377, 0.0899, 0.4933], ["O", 0.7559, 0.3659, 0.5305], ["O", 0.9266, 0.7294, 0.8015], ["O", 0.669, 0.6513, 0.7079], ["O", 0.0091, 0.8363, 0.4823], ["O", 0.4317, 0.3969, 0.7581], ["Zr", 0.5954, 0.0178, 0.6145], ["O", 0.4523, 0.6309, 0.5584], ["Zr", 0.0689, 0.6932, 0.4875], ["Zr", 0.7483, 0.6448, 0.362], ["O", 0.4902, 0.1916, 0.3238], ["Zr", 0.2236, 0.7376, 0.7421], ["O", 0.4394, 0.8194, 0.3461], ["O", 0.0348, 0.0804, 0.5449], ["O", 0.5199, 0.0263, 0.7851], ["Zr", 0.624, 0.9308, 0.4739], ["O", 0.9281, 0.8158, 0.6822], ["Zr", 0.0966, 0.9197, 0.4021], ["Zr", 0.33, 0.7357, 0.4095], ["O", 0.6606, 0.5821, 0.4316], ["Zr", 0.7873, 0.6216, 0.6585], ["O", 0.2591, 0.148, 0.8265], ["Zr", 0.8761, 0.527, 0.7852], ["Zr", 0.7631, 0.3177, 0.68], ["O", 0.3398, 0.4699, 0.4832], ["O", 0.006, 0.2635, 0.2253], ["Zr", 0.3628, 0.0538, 0.8179], ["Zr", 0.5457, 0.6086, 0.4872], ["O", 0.399, 0.8861, 0.6263], ["Zr", 0.3716, 0.1987, 0.3864], ["O", 0.6963, 0.5287, 0.7958], ["Zr", 0.9162, 0.1776, 0.4147], ["O", 0.1778, 0.7894, 0.4207], ["O", 0.2048, 0.3234, 0.6962], ["O", 0.2505, 0.4377, 0.8015], ["O", 0.5633, 0.9935, 0.5374], ["O", 0.9389, 0.7758, 0.3652], ["O", 0.3266, 0.9435, 0.8796], ["Zr", 0.3916, 0.0203, 0.4954], ["Al", 0.2466, 0.4094, 0.4231], ["O", 0.9805, 0.0131, 0.4261], ["O", 0.4934, 0.7351, 0.4485], ["Al", 0.9038, 0.0403, 0.7834], ["O", 0.0869, 0.2997, 0.4491], ["Zr", 0.2283, 0.5106, 0.5369], ["Zr", 0.6327, 0.9016, 0.3362], ["O", 0.0844, 0.608, 0.7917], ["O", 0.7255, 0.3288, 0.7596], ["O", 0.7085, 0.8104, 0.5014], ["O", 0.2143, 0.0459, 0.3507], ["O", 0.0474, 0.0268, 0.7559], ["O", 0.5723, 0.2776, 0.4167], ["O", 0.8988, 0.5588, 0.455], ["Zr", 0.1172, 0.4165, 0.6593], ["Zr", 0.0611, 0.4042, 0.7829], ["O", 0.1818, 0.9649, 0.6214], ["Zr", 0.7392, 0.7259, 0.7784], ["O", 0.7558, 0.7622, 0.6101], ["O", 0.686, 0.1054, 0.3173], ["O", 0.6131, 0.8586, 0.6585], ["O", 0.6054, 0.4787, 0.5198], ["O", 0.4673, 0.948, 0.4431], ["O", 0.8709, 0.5438, 0.7094], ["O", 0.5296, 0.2434, 0.8172], ["O", 0.2255, 0.6455, 0.4921], ["Zr", 0.174, 0.1308, 0.6009], ["O", 0.4792, 0.1968, 0.5278], ["H", 0.0681, 0.3292, 0.2015], ["H", 0.7938, 0.9091, 0.2552], ["H", 0.9059, 0.4404, 0.2852], ["H", 0.4466, 0.1141, 0.3016], ["H", 0.3828, 0.9154, 0.8968], ["H", 0.9102, 0.9002, 0.8522], ["H", 0.0176, 0.8055, 0.803], ["H", 0.5986, 0.1687, 0.9162]]}, "definitions": "The barrier for holes is the channel's valence edge less the insulator's, and that for electrons is the insulator's conduction edge less the channel's. By our own rule, the glass's valence edge passes over one filled level for every 20 anions, which in oxides usually puts it 0.2 to 0.7 eV under the highest, and with nitrogen can put it further. Its conduction edge passes over up to as many empty levels that are spread over fewer than ten atoms.", "run_times": ["r²SCAN and HSE06 on the channel in our DFT code, 2 runs (3 to 12 atoms): 24 to 45 s each on 16 vCPUs (AMD EPYC, Intel Xeon).", "melt, quench and vibrations of the glass with PET-MAD, 6 runs (103 atoms): 2,084 to 2,220 s each on 4 vCPUs (AMD EPYC).", "r²SCAN relaxation of the glass in our DFT code, 6 runs (103 atoms): 127 to 911 s each on 16 vCPUs (AMD EPYC, Intel Xeon).", "levels of the glass in our DFT code, once with HSE06 and twice with dielectric-dependent PBE0, 6 runs (103 atoms): 203 to 425 s each on 16 vCPUs (AMD EPYC, Intel Xeon).", "melt and quench of the film with PET-MAD, 16 runs (130 atoms): 946 to 2,653 s each on 4 vCPUs (AMD EPYC, Intel Xeon).", "relaxation of the sheet on the film with PET-MAD and D3, 16 runs (166 atoms): 270 to 628 s each on 4 vCPUs (AMD EPYC, Intel Xeon).", "r²SCAN+rVV10 relaxation of the stack in our DFT code, 16 runs (166 atoms): 73 to 210 s each on 16 vCPUs (AMD EPYC, Intel Xeon)."]}